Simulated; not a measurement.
{"formula": "MnTa4S10", "space_group": "R3m", "property": "a calculation that gave no result", "of": {"calculation": "a calculation of field gradients", "settings": {"element": "Mn", "spin_orbit": false}}, "method": {"name": "a calculation of field gradients, for the crystal as relaxed in r²SCAN+rVV10", "program": "dft"}, "notes": ["The remaining notes are on the crystal's structure and ground state.", "Without a U, r²SCAN+rVV10 can turn an insulating sulfide or selenide with moments into a metal, as r²SCAN did GaV₄S₈ in our tests, though most such metals had no gap in HSE06 either.", "r²SCAN+rVV10 can give a metal moments that are too large, or that the real one lacks, and can choose the wrong order."], "caution": "The crystal's structure or ground state is in some doubt; see the notes after the results.", "structure": {"cell": {"a": 3.32, "c": 90.733}, "sites": [["Mn", "3a", 0, 0, 0], ["Ta", "3a", 0, 0, 0.2002], ["Ta", "3a", 0, 0, 0.3979], ["Ta", "3a", 0, 0, 0.6014], ["Ta", "3a", 0, 0, 0.799], ["S", "3a", 0, 0, 0.0475], ["S", "3a", 0, 0, 0.0818], ["S", "3a", 0, 0, 0.2509], ["S", "3a", 0, 0, 0.2853], ["S", "3a", 0, 0, 0.4485], ["S", "3a", 0, 0, 0.4829], ["S", "3a", 0, 0, 0.6516], ["S", "3a", 0, 0, 0.6818], ["S", "3a", 0, 0, 0.8497], ["S", "3a", 0, 0, 0.8841]], "relaxed_in": "r²SCAN+rVV10", "starting_structure": "a calculated one, made by putting other elements into a structure from the Materials Project or the Crystallography Open Database and relaxing it with the learned potential PET-OMat"}, "ground_state": {"method": "r²SCAN+rVV10", "program": "dft", "energy_above_hull_meV_per_atom": 48, "magnetic_order": "ferrimagnetic", "kind_of_order_is_decided_in_this_method": false}, "notes_on_the_results": {"notes": ["The electrons settled in another state when they were calculated again.", "The remaining notes are on the crystal's structure and ground state.", "The magnetic order is undecided, since the states that were compared may fill their orbitals differently."]}, "run_times": {"this_calculation": ["r²SCAN+rVV10 single point with electric field gradients, with its SCF unconverged, 2 runs (30 atoms, 192 k-points, spin-polarised): 15 to 33 min each on 16 vCPUs (AMD EPYC).", "r²SCAN+rVV10 single point with electric field gradients (30 atoms, 192 k-points, spin-polarised): 20 min on 32 vCPUs (AMD EPYC).", "r²SCAN+rVV10 single point with electric field gradients, 3 runs (30 atoms, 90 k-points, spin-polarised): 6.2 to 33 min each on 16 vCPUs (AMD EPYC), summing to 67 min.", "Together these used 41 vCPU-hours."]}}